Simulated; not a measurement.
{"formula": "Ca3Fe4Ge4", "space_group": "I-43m", "property": "magnetic moments under pressure", "method": {"name": "r²SCAN, from cells of slightly less and more volume with the shape and atoms relaxed, at 0 K", "program": "dft", "known_error": "In our tests of r²SCAN on three strongly magnetic metals, the net moment's fall with pressure was within 12% of the measured one in two of them, but three times too small in YFe₂, and in 29 crystals whose d ln m/d ln V was 1 or more, another meta-GGA found no magnetic order in half, and typically differed by a factor of two in the rest."}, "notes": ["The remaining notes are on the crystal's structure and ground state.", "r²SCAN puts the magnetic metals Cr, Fe and Co too low in energy beside many of their compounds, so one that has been made can seem unstable, most of all where that element is among its competing phases.", "r²SCAN can give a metal moments that are too large, or that the real one lacks, and can choose the wrong order."], "caution": "Some of these results are doubtful; see the notes after them.", "structure": {"cell": {"a": 7.477}, "sites": [["Ca", "6b", 0, 0.5, 0.5], ["Fe", "8c", 0.119, 0.119, 0.119], ["Ge", "8c", 0.3033, 0.3033, 0.3033]], "relaxed_in": "r²SCAN", "starting_structure": "a calculated one from the Alexandria database"}, "values": {"log_moment_slope_with_log_volume": 0.83, "hydrostatic_bulk_modulus_GPa": 75.4}, "ground_state": {"method": "r²SCAN", "program": "dft", "energy_above_hull_meV_per_atom": 99, "magnetic_order": "antiferromagnetic", "kind_of_order_is_decided_in_this_method": false}, "notes_on_the_results": {"notes": ["With 2% less and more volume (steps of 0.02 in ln V), and the shape and atoms relaxed, in the same magnetic order, the pressure changes by +1.58 and −1.44 GPa, which is a bulk modulus of 75.4 GPa.", "The integral of the spin density's size, which is 1.09 μB per atom, changes by −1.68% when squeezed and by +1.62% when stretched, so d ln m/d ln V is 0.83.", "Its elastic constants didn't settle whether the structure is mechanically stable, and these results are for it with its symmetry kept.", "The remaining notes are on the crystal's structure and ground state.", "The magnetic order is undecided, since the lowest states are too close to rank with confidence."]}, "run_times": {"this_property": ["r²SCAN relaxation in a fixed cell, 3 runs (22 atoms, 256 k-points, spin-polarised): from 24 s (4 steps) to 67 s (2 steps) on 16 vCPUs, summing to 2.5 min."]}}